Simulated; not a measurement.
{"formula": "GeV4Se4S4", "space_group": "F-43m", "property": "relaxed structure and formation energy", "method": {"name": "r²SCAN", "program": "dft", "known_error": "On compounds other than oxides and halides in our tests, it missed measured formation enthalpies by 0.06 eV per atom and volumes by 1.6% on average. Its competing phases and elements may have used any of our builds. Put on one zero, their energies agreed within 0.13 meV per atom in nine of ten, but about one magnetic run in fifty ended in another state."}, "notes": ["A learned potential took the relaxation's first steps, and DFT finished it. No distortion of lower symmetry was looked for, except any that an order of spins or orbitals brings, so the crystal may be unstable against one.", "The hull is built from a list of measured and predicted phases of these elements, in the same method. Most of those were relaxed by a learned potential and then loosely by DFT, which in a few left the potential's cell as it was.", "In our tests the cohesive energies of 22 transition metals missed by 0.4 eV per atom on average, and a compound carries its elements' errors in proportion.", "Our list of phases has no other structure of this formula, so none was compared.", "Its gap is called direct or indirect in the zone of the magnetic cell, which is twice as large as the crystal's primitive cell and folds its bands.", "r²SCAN can choose the wrong magnetic order, or give one to a crystal that really has none."], "caution": "Some of these results are doubtful; see the notes after them.", "structure": {"cell": {"a": 10.149}, "sites": [["Ge", "4a", 0, 0, 0], ["V", "16e", 0.3968, 0.3968, 0.3968], ["Se", "16e", 0.1358, 0.1358, 0.1358], ["S", "16e", 0.6225, 0.6225, 0.6225]], "relaxed_in": "r²SCAN", "before_relaxation": {"source": "a calculated one from the Open Quantum Materials Database", "space_group": "F-43m", "cell": {"a": 10.056}, "sites": [["Ge", "4a", 0, 0, 0], ["V", "16e", 0.4007, 0.4007, 0.4007], ["Se", "16e", 0.1384, 0.1384, 0.1384], ["S", "16e", 0.626, 0.626, 0.626]]}}, "values": {"formation_energy_eV_per_atom": -0.963, "energy_above_hull_meV_per_atom": 9, "cohesive_energy_eV_per_atom": 4.39, "band_gap_eV": 0.29, "gap_is_direct": false, "least_direct_gap_eV": 0.37, "density_g_per_cm3": 4.58, "volume_Å3_per_atom": 20.1, "magnetic_order": "antiferromagnetic", "kind_of_order_is_decided_in_this_method": false, "net_moment_μB_per_formula_unit": 0.0, "dimensions_of_bonding": 3, "is_polar": false, "nearest_neighbours_Å": {"V–S": 2.31, "Ge–Se": 2.39}, "neighbours": {"Ge": "4 Se at 2.39 Å [GeSe₄ tetrahedron]", "V": "3 S at 2.31 Å, 3 Se at 2.69 Å and 3 V at 2.96 Å [VS₃Se₃ octahedron, angles 75 to 99°]", "Se": "1 Ge at 2.39 Å and 3 V at 2.69 Å", "S": "3 V at 2.31 Å"}, "lowest_mixture_of_other_formulas": [{"formula": "V3S4", "space_group": "C2/m", "share_of_atoms": 0.538, "formation_energy_eV_per_atom": -1.304, "structure_is_from": "the Materials Project"}, {"formula": "GeSe2", "space_group": "P2_1/c", "share_of_atoms": 0.231, "formation_energy_eV_per_atom": -0.317, "structure_is_from": "the Materials Project"}, {"formula": "V5Se8", "space_group": "C2/m", "share_of_atoms": 0.172, "formation_energy_eV_per_atom": -0.98, "structure_is_from": "the Materials Project"}, {"formula": "V2Se9", "space_group": "C2/c", "share_of_atoms": 0.058, "formation_energy_eV_per_atom": -0.478, "structure_is_from": "the Materials Project"}], "energy_above_that_mixture_meV_per_atom": 9}, "notes_on_the_results": {"notes": ["Through its 4 Se, Ge shares corners with 12 V. Through its 3 Se and 3 S, V shares edges with 6 V, and corners with 3 Ge.", "The formation energy is relative to diamond Ge, bcc V, trigonal Se and orthorhombic S₈.", "The magnetic order is undecided, since the states that were compared may fill their orbitals differently.", "In its magnetic order, a distortion strains the crystal by up to 1.0% and shifts atoms by up to 0.02 Å, which is averaged out in the structure that is given. Before that averaging, V has 3 S (2 at 2.29 and 1 at 2.35 Å).", "Calculated moments can open a gap as narrow as this crystal's in one that is really a metal, as r²SCAN's do in TaSe₂, though a real gap may also be wider."]}, "run_times": {"relaxation_and_ground_state": ["The learned potential PET-OMat, first guess at the structure, which DFT may not use (13 atoms): 9 s on 4 vCPUs (AMD EPYC).", "r²SCAN single point, 6 runs (13 atoms, spin-polarised): from 23 s (4×4×4 k-mesh) to 97 s (7×7×7 k-mesh) on 4 vCPUs, summing to 4.4 min.", "r²SCAN relaxation (13 atoms, 6×6×6 k-mesh, spin-polarised, 6 steps): 73 s on 16 vCPUs (AMD EPYC).", "r²SCAN single point, 7 runs (13 atoms, light settings): from 12 s (6×6×6 k-mesh) to 40 s (4×4×4 k-mesh, spin-polarised) on 4 vCPUs, summing to 2.4 min.", "r²SCAN single point, 16 runs (spin-polarised): from 12 s (13 atoms, 144 k-points) to 98 s (26 atoms, 216 k-points) on 16 vCPUs (AMD EPYC), summing to 8.3 min.", "r²SCAN relaxation, 9 runs (spin-polarised): from 20 s (13 atoms, 4×4×4 k-mesh, 8 steps) to 73 s (26 atoms, 72 k-points, 7 steps) on 16 vCPUs (AMD EPYC), summing to 5.3 min.", "r²SCAN single point (13 atoms, 4×4×4 k-mesh, spin-polarised): 15 s on 4 vCPUs (AMD EPYC).", "r²SCAN relaxation (13 atoms, 6×6×6 k-mesh, spin-polarised, 6 steps): 18 s on 16 vCPUs (AMD EPYC).", "r²SCAN single point with band energies, 3 runs (26 atoms, 216 k-points, spin-polarised): from 48 s (bands at 10 k-points) to 81 s (bands at 46 k-points) on 16 vCPUs (AMD EPYC), summing to 3.0 min.", "Together these used 5.3 vCPU-hours."]}}